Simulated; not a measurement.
{"formula": "NpCo2", "space_group": "R3m", "property": "magnetic ground state among collinear orders", "method": {"name": "r²SCAN", "program": "dft", "known_error": "On compounds of Ce, Yb and the actinides in our tests, it told rightly whether a magnet has a net moment or is an antiferromagnet in 29 of 41, and gave moments to 30 of 43 that have no magnetic order."}, "notes": ["The moments are spins alone, and a site's is that within a sphere whose radius is about 0.4 of its atom's shortest bond.", "A label such as Np2 counts that element's sites, in the structure's order.", "The values with spin–orbit coupling rest on a further run, with no atom moved and the spins started along c. All the others leave it out.", "r²SCAN puts the magnetic metals Cr, Fe and Co too low in energy beside many of their compounds, so one that has been made can seem unstable, most of all where that element is among its competing phases.", "A partly filled 5f shell has several states in r²SCAN, and a calculation can end in one that is up to 0.1 eV per atom above the lowest, with another gap and another ranking of the magnetic orders. In our tests, r²SCAN's volumes for metals with moments on uranium, plutonium or americium ran from 6% too small to 15% too large. An order of the 5f electrons can distort a crystal far more here than it really does: in our tests it strained a cubic one by 3.5%.", "The moments on neptunium are the spins alone, without the orbital moment, which opposes the spin and is usually as large or larger. The real moments on neptunium, and their order, may be quite different, and in many such metals they vanish.", "DFT can miss strong correlation in the 5f bands of neptunium, so the real states at the Fermi level may be quite different.", "r²SCAN can give a metal moments that are too large, or that the real one lacks, and can choose the wrong order."], "caution": "Some of these results are doubtful; see the notes after them.", "values": {"magnetic_order": "antiferromagnetic", "kind_of_order_is_decided_in_this_method": true, "net_moment_μB_per_formula_unit": 0.0, "site_moments_μB": {"Np2": [3.33, -3.33], "Np1": [3.27, -3.27], "Co2": [1.6, -1.6], "Co1": [0.99, -0.99]}, "with_spin_orbit": {"sizes_of_spin_moments_μB": {"Np": 3.04, "Co": {"from": 0.98, "to": 1.6}}}, "without_it_on_the_same_k_points": {"sizes_of_spin_moments_μB": {"Np": 3.3, "Co": {"from": 0.99, "to": 1.6}}}, "list_of_orders": [{"order": "Co opposed to Np (spins opposed in none of the Co–Co pairs at 2.50 Å, all of the Co–Np pairs at 2.93 Å and none of the Np–Np pairs at 3.06 Å)", "energy_meV_per_magnetic_atom": 0}, {"order": "the ground state's order (spins opposed in 1/4 of the Co–Co pairs at 2.50 Å, 5/8 of the Co–Np pairs at 2.93 Å and 3/4 of the Np–Np pairs at 3.06 Å)", "energy_meV_per_magnetic_atom": 15.7}, {"order": "spins opposed in none of the Co–Co pairs at 2.50 Å, half of the Co–Np pairs at 2.93 Å and all of the Np–Np pairs at 3.06 Å", "energy_meV_per_magnetic_atom": 42}]}, "structure": {"cell": {"a": 4.843, "c": 13.175}, "sites": [["Np", "3a", 0, 0, 0], ["Np", "3a", 0, 0, 0.2412], ["Co", "3a", 0, 0, 0.6144], ["Co", "9b", 0.1667, 0.8333, 0.4513]], "relaxed_in": "r²SCAN", "starting_structure": "a measured one from the Crystallography Open Database"}, "measured": ["The measured magnetic order of its Np atoms is antiferromagnetic, down to 4 K, by magnetisation and neutron diffraction (Aldred et al., Physical Review B, 1975).", "A real order can be non-collinear, or repeat over a longer distance than any of the few arrangements that are calculated."], "ground_state": {"method": "r²SCAN", "program": "dft", "energy_above_hull_meV_per_atom": 2}, "notes_on_the_results": {"notes": ["By their coarse meshes of k-points, the list's energies can be several meV off.", "The crystal's relaxation began in space group Fd-3m with 6 atoms in the primitive cell, and didn't keep that symmetry.", "Spins are parallel out to 2.56 Å, and opposed in all of the Co1–Co2 pairs at 2.64 Å and in all of the Co1–Np2 pairs at 2.85 Å.", "This is the lowest state found from 12 collinear starts. The list's distances and energies, per Np or Co atom, are from rougher runs with fewer k-points, on the structure to which parallel spins first relaxed. With the two compared states relaxed and with the full k-points, this state lies 9.2 meV per Np or Co atom below the state that parallel spins led to. The order that is lowest in the list ends 9.2 meV per Np or Co atom above this one. Some spins of a parallel start turned over by themselves, so there is no relaxed parallel state to compare with. The list leaves out further states, from +43 up.", "This order ends lower than in the list, after a relaxation that strains the crystal by up to 7.2% and shifts atoms by up to 0.08 Å.", "The state that parallel spins led to gains 11.7 meV per Np or Co atom by a distortion that changes the crystal's symmetry, to which an opposed order led, and the comparison allows for that. Much of that gain may come from another filling of the f orbitals, and not from the atoms' moves."]}}